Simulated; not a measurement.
{"formula": "Ca2ZrTiGe2O10", "space_group": "P-1", "property": "shifts of the vibrations at Γ with pressure", "method": {"name": "harmonic modes at Γ, from force constants by perturbation theory in r²SCAN, in cells with 2% less and more volume, with the shape and atoms relaxed", "program": "The DFT code, with our own scripts for the modes and their slopes", "known_error": "In our tests on 14 insulators without moments, half of 62 measured slopes, all under 10 cm⁻¹ per GPa, were met within 0.4, and nine in ten within 1.1."}, "notes": ["A Grüneisen parameter is −d ln ν/d ln V, and a slope is that times the frequency over the bulk modulus, both at zero pressure and 0 K.", "In our tests, two codes' Grüneisen parameters differed by up to 0.15 for lines above 170 cm⁻¹, and mostly by up to 0.4 for those from 90 to 150, and none under 90 was compared. For a line near 90 cm⁻¹ that pressure softens fast, they were −5.9 and −4.4.", "Polar modes are taken at their transverse frequencies.", "The cell's angles change too, so the axes' changes needn't add up to the volume's.", "The remaining notes are on the crystal's structure and ground state.", "In a wide-gap oxide of Ti, V, Nb, Ta, Mo or W, the gap in r²SCAN is typically 0 to 15% below the measured edge of absorption, by our tests."], "structure": {"cell": {"a": 5.479, "b": 5.728, "c": 7.316, "alpha": 104.93, "beta": 101.63, "gamma": 107.1}, "sites": [["Ca", "2i", 0.3356, 0.6772, 0.7063], ["Zr", "1a", 0, 0, 0], ["Ti", "1b", 0, 0, 0.5], ["Ge", "2i", 0.3248, 0.6865, 0.2538], ["O", "2i", 0.0921, 0.9405, 0.7389], ["O", "2i", 0.0769, 0.6773, 0.3764], ["O", "2i", 0.2855, 0.3766, 0.1091], ["O", "2i", 0.3187, 0.8858, 0.1101], ["O", "2i", 0.3821, 0.2315, 0.55]], "relaxed_in": "r²SCAN", "starting_structure": "a calculated one from the Materials Project"}, "values": {"highest_mode_slope_cm-1_per_GPa": 5.3, "highest_mode_gruneisen_parameter": 0.68, "least_gruneisen_parameter_of_modes_from_50_cm-1": 0.01, "modes": [{"frequency_cm-1": 110, "symmetry": "Ag", "allowed_in": "Raman", "gruneisen_parameter": 4.0, "slope_cm-1_per_GPa": 4.0, "kinetic_energy_and_motion": "O 48%, Ca 34%, Ge 18%"}, {"frequency_cm-1": 111, "symmetry": "Au", "allowed_in": "infrared", "gruneisen_parameter": 5.4, "slope_cm-1_per_GPa": 5.3, "kinetic_energy_and_motion": "Ca 71%, O 15%"}, {"frequency_cm-1": 116, "symmetry": "Ag", "allowed_in": "Raman", "gruneisen_parameter": 1.6, "slope_cm-1_per_GPa": 1.6, "kinetic_energy_and_motion": "Ca 66%, O 19%"}, {"frequency_cm-1": 128, "symmetry": "Au", "allowed_in": "infrared", "gruneisen_parameter": 1.1, "slope_cm-1_per_GPa": 1.2, "kinetic_energy_and_motion": "Zr 49%, O 17%, Ge 16%"}, {"frequency_cm-1": 136, "symmetry": "Au", "allowed_in": "infrared", "gruneisen_parameter": 0.5, "slope_cm-1_per_GPa": 0.6, "kinetic_energy_and_motion": "O 33%, Zr 30%, Ca 18%"}, {"frequency_cm-1": 145, "symmetry": "Ag", "allowed_in": "Raman", "gruneisen_parameter": 1.0, "slope_cm-1_per_GPa": 1.3, "kinetic_energy_and_motion": "O 44%, Ge 41%"}, {"frequency_cm-1": 163, "symmetry": "Ag", "allowed_in": "Raman", "gruneisen_parameter": 0.4, "slope_cm-1_per_GPa": 0.5, "kinetic_energy_and_motion": "O 48%, Ge 35%, Ca 16%"}, {"frequency_cm-1": 167, "symmetry": "Au", "allowed_in": "infrared", "gruneisen_parameter": 1.1, "slope_cm-1_per_GPa": 1.6, "kinetic_energy_and_motion": "O 31%, Zr 24%, Ge 18%"}, {"frequency_cm-1": 193, "symmetry": "Au", "allowed_in": "infrared", "gruneisen_parameter": 0.01, "slope_cm-1_per_GPa": 0.0, "kinetic_energy_and_motion": "O 62%, Ca 28%"}, {"frequency_cm-1": 194, "symmetry": "Au", "allowed_in": "infrared", "gruneisen_parameter": 0.7, "slope_cm-1_per_GPa": 1.2, "kinetic_energy_and_motion": "O 59%, Ca 17%"}, {"frequency_cm-1": 201, "symmetry": "Ag", "allowed_in": "Raman", "gruneisen_parameter": 0.59, "slope_cm-1_per_GPa": 1.1, "kinetic_energy_and_motion": "O 47%, Ge 35%, Ca 17%"}, {"frequency_cm-1": 229, "symmetry": "Ag", "allowed_in": "Raman", "gruneisen_parameter": 2.81, "slope_cm-1_per_GPa": 5.7, "kinetic_energy_and_motion": "Ca 64%, Ge 20%, O 17%"}, {"frequency_cm-1": 231, "symmetry": "Au", "allowed_in": "infrared", "gruneisen_parameter": 0.6, "slope_cm-1_per_GPa": 1.2, "kinetic_energy_and_motion": "O 50%, Ca 25%"}, {"frequency_cm-1": 247, "symmetry": "Au", "allowed_in": "infrared", "gruneisen_parameter": 0.58, "slope_cm-1_per_GPa": 1.3, "kinetic_energy_and_motion": "O 54%"}, {"frequency_cm-1": 256, "symmetry": "Ag", "allowed_in": "Raman", "gruneisen_parameter": 1.46, "slope_cm-1_per_GPa": 3.3, "kinetic_energy_and_motion": "Ca 58%, O 32%"}, {"frequency_cm-1": 259, "symmetry": "Au", "allowed_in": "infrared", "gruneisen_parameter": 0.55, "slope_cm-1_per_GPa": 1.3, "kinetic_energy_and_motion": "O 51%, Zr 29%"}, {"frequency_cm-1": 266, "symmetry": "Ag", "allowed_in": "Raman", "gruneisen_parameter": 0.72, "slope_cm-1_per_GPa": 1.7, "kinetic_energy_and_motion": "O 79%, Ge 19%"}, {"frequency_cm-1": 271, "symmetry": "Au", "allowed_in": "infrared", "gruneisen_parameter": 0.63, "slope_cm-1_per_GPa": 1.5, "kinetic_energy_and_motion": "O 67%"}, {"frequency_cm-1": 274, "symmetry": "Au", "allowed_in": "infrared", "gruneisen_parameter": 1.43, "slope_cm-1_per_GPa": 3.5, "kinetic_energy_and_motion": "O 46%, Ti 28%, Ca 15%"}, {"frequency_cm-1": 298, "symmetry": "Au", "allowed_in": "infrared", "gruneisen_parameter": 0.83, "slope_cm-1_per_GPa": 2.2, "kinetic_energy_and_motion": "O 48%, Ti 32%"}, {"frequency_cm-1": 299, "symmetry": "Ag", "allowed_in": "Raman", "gruneisen_parameter": 0.52, "slope_cm-1_per_GPa": 1.4, "kinetic_energy_and_motion": "O 78%, Ge 15%"}, {"frequency_cm-1": 315, "symmetry": "Au", "allowed_in": "infrared", "gruneisen_parameter": 0.96, "slope_cm-1_per_GPa": 2.7, "kinetic_energy_and_motion": "O 43%, Ca 27%, Ti 23%"}, {"frequency_cm-1": 321, "symmetry": "Ag", "allowed_in": "Raman", "gruneisen_parameter": 0.91, "slope_cm-1_per_GPa": 2.6, "kinetic_energy_and_motion": "O 90%"}, {"frequency_cm-1": 348, "symmetry": "Au", "allowed_in": "infrared", "gruneisen_parameter": 0.71, "slope_cm-1_per_GPa": 2.2, "kinetic_energy_and_motion": "O 59%, Ti 21%"}, {"frequency_cm-1": 348, "symmetry": "Ag", "allowed_in": "Raman", "gruneisen_parameter": 1.35, "slope_cm-1_per_GPa": 4.2, "kinetic_energy_and_motion": "O 93%"}, {"frequency_cm-1": 373, "symmetry": "Au", "allowed_in": "infrared", "gruneisen_parameter": 1.45, "slope_cm-1_per_GPa": 4.8, "kinetic_energy_and_motion": "O 65%"}, {"frequency_cm-1": 393, "symmetry": "Ag", "allowed_in": "Raman", "gruneisen_parameter": 1.22, "slope_cm-1_per_GPa": 4.2, "kinetic_energy_and_motion": "O 90%"}, {"frequency_cm-1": 413, "symmetry": "Au", "allowed_in": "infrared", "gruneisen_parameter": 0.73, "slope_cm-1_per_GPa": 2.7, "kinetic_energy_and_motion": "O 85%"}, {"frequency_cm-1": 415, "symmetry": "Au", "allowed_in": "infrared", "gruneisen_parameter": 0.5, "slope_cm-1_per_GPa": 1.9, "kinetic_energy_and_motion": "O 60%, Ge 20%"}, {"frequency_cm-1": 427, "symmetry": "Ag", "allowed_in": "Raman", "gruneisen_parameter": 0.85, "slope_cm-1_per_GPa": 3.2, "kinetic_energy_and_motion": "O 90%"}, {"frequency_cm-1": 441, "symmetry": "Ag", "allowed_in": "Raman", "gruneisen_parameter": 0.94, "slope_cm-1_per_GPa": 3.7, "kinetic_energy_and_motion": "O 84%"}, {"frequency_cm-1": 442, "symmetry": "Au", "allowed_in": "infrared", "gruneisen_parameter": 1.07, "slope_cm-1_per_GPa": 4.2, "kinetic_energy_and_motion": "O 69%, Ge 18%"}, {"frequency_cm-1": 471, "symmetry": "Ag", "allowed_in": "Raman", "gruneisen_parameter": 0.79, "slope_cm-1_per_GPa": 3.3, "kinetic_energy_and_motion": "O 88%"}, {"frequency_cm-1": 485, "symmetry": "Au", "allowed_in": "infrared", "gruneisen_parameter": 1.72, "slope_cm-1_per_GPa": 7.4, "kinetic_energy_and_motion": "O 96%"}, {"frequency_cm-1": 497, "symmetry": "Ag", "allowed_in": "Raman", "gruneisen_parameter": 0.97, "slope_cm-1_per_GPa": 4.3, "kinetic_energy_and_motion": "O 94%"}, {"frequency_cm-1": 540, "symmetry": "Au", "allowed_in": "infrared", "gruneisen_parameter": 1.35, "slope_cm-1_per_GPa": 6.5, "kinetic_energy_and_motion": "O 45%, Ti 42%"}, {"frequency_cm-1": 665, "symmetry": "Au", "allowed_in": "infrared", "gruneisen_parameter": 0.51, "slope_cm-1_per_GPa": 3.0, "kinetic_energy_and_motion": "O 85%; stretches Ge–O"}, {"frequency_cm-1": 687, "symmetry": "Ag", "allowed_in": "Raman", "gruneisen_parameter": 1.13, "slope_cm-1_per_GPa": 6.9, "kinetic_energy_and_motion": "O 93%"}, {"frequency_cm-1": 694, "symmetry": "Ag", "allowed_in": "Raman", "gruneisen_parameter": 0.52, "slope_cm-1_per_GPa": 3.2, "kinetic_energy_and_motion": "O 88%; stretches Ge–O"}, {"frequency_cm-1": 726, "symmetry": "Au", "allowed_in": "infrared", "gruneisen_parameter": 0.84, "slope_cm-1_per_GPa": 5.4, "kinetic_energy_and_motion": "O 85%; stretches Ge–O"}, {"frequency_cm-1": 736, "symmetry": "Au", "allowed_in": "infrared", "gruneisen_parameter": 0.73, "slope_cm-1_per_GPa": 4.7, "kinetic_energy_and_motion": "O 85%, Ge 15%; stretches Ge–O"}, {"frequency_cm-1": 758, "symmetry": "Ag", "allowed_in": "Raman", "gruneisen_parameter": 0.84, "slope_cm-1_per_GPa": 5.6, "kinetic_energy_and_motion": "O 86%; stretches Ge–O"}, {"frequency_cm-1": 814, "symmetry": "Au", "allowed_in": "infrared", "gruneisen_parameter": 0.57, "slope_cm-1_per_GPa": 4.1, "kinetic_energy_and_motion": "O 97%; stretches Ge–O"}, {"frequency_cm-1": 820, "symmetry": "Ag", "allowed_in": "Raman", "gruneisen_parameter": 0.5, "slope_cm-1_per_GPa": 3.6, "kinetic_energy_and_motion": "O 98%; stretches Ge–O"}, {"frequency_cm-1": 873, "symmetry": "Ag", "allowed_in": "Raman", "gruneisen_parameter": 0.68, "slope_cm-1_per_GPa": 5.3, "kinetic_energy_and_motion": "O 94%; stretches Ge–O"}], "bulk_modulus_GPa": 112, "percent_change_of_axes_for_1_percent_of_volume": {"a": 0.42, "b": 0.19, "c": 0.37}}, "ground_state": {"method": "r²SCAN", "program": "dft", "energy_above_hull_meV_per_atom": 5, "magnetic_order": "none"}, "notes_on_the_results": {"notes": ["A separate calculation of its harmonic spectrum, by frozen waves, found no imaginary mode at its own wavevectors."]}, "run_times": {"this_property": ["r²SCAN relaxation in a fixed cell, 11 runs (16 atoms, 210 k-points): from 22 s (3 steps) to 46 s (4 steps) on 16 vCPUs (AMD EPYC), summing to 5.7 min.", "r²SCAN DFPT Γ-point phonons with their ground state, 3 runs (16 atoms, 60 k-points): 50 to 80 s each on 16 vCPUs (Intel Xeon), summing to 3.0 min.", "Together these used 2.3 vCPU-hours."]}}